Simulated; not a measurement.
{"formula": "Na3HgAs", "space_group": "P2_1/m", "property": "relaxed structure and formation energy", "method": {"name": "r²SCAN+rVV10", "program": "dft"}, "notes": ["A learned potential took the relaxation's first steps, and DFT finished it. No distortion of lower symmetry was looked for, except any that an order of spins or orbitals brings, so the crystal may be unstable against one.", "The values with spin–orbit coupling rest on a further run, with no atom moved. All the others leave it out.", "The hull is built from a list of measured and predicted phases of these elements, in the same method. Most of those were relaxed by a learned potential and then loosely by DFT, which in a few left the potential's cell as it was.", "A label such as Na1 counts that element's sites, in the structure's order.", "Our list of phases has no other structure of this formula, so none was compared."], "caution": "Some of these results are doubtful; see the notes after them.", "structure": {"cell": {"a": 5.966, "b": 5.175, "c": 8.515, "beta": 92.99}, "sites": [["Na", "2e", 0.037, 0.25, 0.2788], ["Na", "2e", 0.3421, 0.25, 0.9154], ["Na", "2e", 0.5583, 0.25, 0.5954], ["Hg", "2e", 0.8438, 0.25, 0.9283], ["As", "2e", 0.5396, 0.25, 0.2482]], "relaxed_in": "r²SCAN+rVV10", "before_relaxation": {"source": "a calculated one from the Alexandria database", "space_group": "P2_1/m", "cell": {"a": 6.057, "b": 5.239, "c": 8.779, "beta": 92.21}, "sites": [["Na", "2e", 0.018, 0.25, 0.2764], ["Na", "2e", 0.3502, 0.25, 0.9197], ["Na", "2e", 0.5515, 0.25, 0.5923], ["Hg", "2e", 0.8496, 0.25, 0.9149], ["As", "2e", 0.522, 0.25, 0.2494]]}}, "values": {"formation_energy_eV_per_atom": -0.391, "energy_above_hull_meV_per_atom": 72, "cohesive_energy_eV_per_atom": 1.83, "band_gap_eV": 0.36, "gap_is_direct": false, "least_direct_gap_eV": 0.45, "density_g_per_cm3": 4.36, "volume_Å3_per_atom": 26.26, "magnetic_order": "none", "formation_energy_with_spin_orbit_eV_per_atom": -0.39, "band_gap_with_spin_orbit_eV": 0.32, "least_direct_gap_with_spin_orbit_eV": 0.42, "dimensions_of_bonding": 3, "is_polar": false, "nearest_neighbours_Å": {"Na–As": 2.95, "Na–Hg": 2.98}, "neighbours": {"Na1": "2 As at 2.97 and 3.02 Å, 3 Hg (1 at 3.14 and 2 at 3.23 Å) and 5 Na (2 at 3.66, 1 at 3.67 and 2 at 3.76 Å)", "Na2": "4 Hg (1 at 2.98, 1 at 2.99 and 2 at 3.14 Å), 3 As (1 at 3.01 and 2 at 3.04 Å) and 6 Na (1 at 3.08 and 5 at 3.47 to 3.76 Å)", "Na3": "3 As (1 at 2.95 and 2 at 2.98 Å), 3 Na (1 at 3.08 and 2 at 3.11 Å) and 1 Hg at 3.23 Å", "Hg": "8 Na at 2.98 to 3.23 Å, 1 As at 3.35 Å and 2 Hg at 3.38 Å [2 more As at 3.72 Å]", "As": "8 Na at 2.95 to 3.04 Å and 1 Hg at 3.35 Å"}, "lowest_mixture_of_other_formulas": [{"formula": "Na3As", "space_group": "P6_3/mmc", "share_of_atoms": 0.48, "formation_energy_eV_per_atom": -0.544, "structure_is_from": "the Materials Project"}, {"formula": "Na4HgAs2", "space_group": "R-3m", "share_of_atoms": 0.28, "formation_energy_eV_per_atom": -0.495, "structure_is_by_analogy": true}, {"formula": "NaHg2", "space_group": "P6/mmm", "share_of_atoms": 0.24, "formation_energy_eV_per_atom": -0.263, "structure_is_from": "the Materials Project"}], "energy_above_that_mixture_meV_per_atom": 72}, "notes_on_the_results": {"notes": ["With a gap as narrow as this crystal's, r²SCAN+rVV10 can put the wrong valley lowest, as it does in Ge.", "Through its 2 As, Na1 shares corners with 14 Na (Na–As–Na 75 to 170°). Through their 3 As, Na2 and Na3 each share edges with 3 Na, and corners with 15 Na (Na–As–Na 75 to 178°). That count leaves out Hg.", "The formation energy is relative to bcc Na, solid Hg and grey As.", "No moments survive from a start with parallel spins.", "The band gap is indirect, from a point near k = (0.46, 0, 0.28) to a point near k = (0, 0.25, 0.5). The least direct gap lies at a point near k = (0, 0.24, 0.5). Here k is in the reciprocal axes of the conventional cell.", "Spin–orbit coupling changes the gap by at most a third, and on average narrows the direct gaps by under a third of the least one, so the bands are taken not to be inverted by it.", "In r²SCAN+rVV10, a gap as narrow as this crystal's is often half the real one, or less."], "on_the_method": {"known_error": "On compounds with a large volume per atom in our tests, it missed measured formation enthalpies by 0.06 eV per atom and volumes by 1.7% on average. Its competing phases and elements may have used any of our builds. Put on one zero, their energies agreed within 0.13 meV per atom in nine of ten, but about one magnetic run in fifty ended in another state."}}, "run_times": {"relaxation_and_ground_state": ["The learned potential PET-MAD, first guess at the structure, which DFT may not use (10 atoms): 14 s on 4 vCPUs (AMD EPYC).", "r²SCAN+rVV10 single point, 2 runs (10 atoms): 15 s (48 k-points) and 20 s (36 k-points, spin-polarised) on 4 vCPUs (Intel Xeon).", "r²SCAN+rVV10 single point, 2 runs (10 atoms): 6 s (150 k-points) and 10 s (192 k-points) on 16 vCPUs (Intel Xeon).", "r²SCAN+rVV10 relaxation (10 atoms, 72 k-points, 8 steps): 19 s on 16 vCPUs (Intel Xeon).", "r²SCAN+rVV10 single point with band energies, 3 runs (10 atoms, 90 k-points): from 7 s (bands at 49 k-points) to 10 s (bands at 164 k-points) on 16 vCPUs (Intel Xeon), summing to 26 s.", "r²SCAN+rVV10 single point with band energies (10 atoms, 90 k-points, bands at 15 k-points): 22 s on 4 vCPUs (Intel Xeon).", "r²SCAN+rVV10+SOC single point with band energies, 2 runs (10 atoms, 48 k-points): 8 s (with a search for the band edges over many further k-points) and 15 s (bands at 17 k-points) on 16 vCPUs (Intel Xeon).", "Together these used 27 vCPU-minutes."]}}